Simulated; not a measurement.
{"property": "core-level binding energies and their shifts (XPS)", "surface": "zinc-blende ZnS(110), with one H₂S for each top Zn, a third of them split into SH and H", "species": "HBr (hydrogen bromide), after a reaction on the surface. It is split into Br (bonded to the surface's Zn) and H (bonded to the surface's S). H2S came loose from the slab. Within the adsorbate 1 Br–H bond opened. Within the slab 1 S–Zn bond opened.", "structure_from": "r²SCAN+rVV10 in our DFT code relaxed it, after a search with a learned potential. That search was for the whole adsorbate and met this product on the way, so other products may lie lower, and the barrier to it wasn't calculated. In that functional it lies at -0.70 eV from the clean slab and the free adsorbate.", "series": ["Core levels of the products of the adsorption of the hydrogen halides on zinc-blende ZnS(110), with one H₂S for each top Zn, a third of them split into SH and H, changing the halogen"], "slab": "The slab was cut from the bulk crystal, with 5 atomic layers and a bare, relaxed back. The lowest 2 are held. The top's arrangement is the lowest in DFT of several that annealing with the learned potential PET-MAD-S proposed. Here its cell has 30 Zn, 36 S, 13 H and Br in all, on 1.22 nm², which makes 0.82 of the added species per nm². Its whole H₂S molecules would probably leave at the temperatures of deposition. The clean face is metastable, as a rearranged form of a slab of 78 atoms lies about 0.1 eV lower in r²SCAN+rVV10.", "definition": "A binding energy is the energy that takes one electron out of that atom's core shell, with the other electrons relaxed and the nuclei held, as in the main line of an X-ray photoelectron spectrum (XPS). It counts from the clean face's vacuum level, with the substrate's own lines held where they are on the clean face, as spectra are aligned in practice. A measured spectrum counts from the sample's Fermi level, and so lies several eV lower, so it's the distances between the lines here, the substrate's included, that compare with one. A shift is this line less the other, so that a positive one is a higher binding energy. Its initial-state part is the change in the depth of the shell's Kohn–Sham level without a hole, and its final-state part is the rest, which is negative where the hole is better screened. Satellites, multiplets and vibrations are left out.", "method": "Plane-wave PAW DFT in VASP 6.6.1, in r²SCAN, HSE06 and PBEsol, all on that one structure, with a cutoff of 450 eV, real-space projectors, Gaussian smearing of 0.05 eV, a shifted 2×2 mesh, and the Coulomb kernel cut off across the vacuum. The PAW files are Zn, S_GW, H and Br_GW. Each energy is the difference of two self-consistent total energies, with and without the hole (ΔSCF). The hole is spherical and has no spin, and the rest of the core is frozen. The runs have no spin. The electron leaves the slab. Our own classical correction turns the thin slab, with a hole in every cell, into a thick solid with one hole. It treats the hole as a charge in a layered dielectric (after Komsa and Pasquarello, Phys. Rev. Lett. 110, 095505, 2013), whose permittivity is the slab's own answer to a field in r²SCAN. With a hole the bands' fillings are held, with few or no empty bands, so VASP's warnings of too few bands and of their order are expected. The energy is minimised until a step gains under 3 meV, or for at most 16 steps (twice, if those still gain over 30), in PBEsol from the ground state's orbitals, and then in each other functional from the last one's. That aims at the state which grows out of the ground state, though where the hole pulls an empty level down, electrons can drift into it. HSE06 took one point of that mesh, plus r²SCAN's change from there to the whole mesh. Charges are Bader's, from critic2, and count the hole's own. They're only a rough guide to a shift, since a hole makes its atom's basin swell, and the border between two atoms of one element moves easily. So a species' gain of Bader electrons overstates what the hole draws from the slab, most of all where its atom is bonded to the surface. A bond here is a distance within about 0.4 Å of the sum of two covalent radii.", "scale": "The calculation gives only differences, so each functional is made to match one measured line of each element, which no shift depends on: Br 3d5/2 at 77.36 eV in HBr gas (as given by Beach, 1985); Zn 2p3/2 at 1021.8 eV from the Fermi level in zinc (as given by the X-Ray Data Booklet), with HSE06 made to match r²SCAN on ZnMe2 gas instead; S 2p3/2 at 170.2 eV in H2S gas (as given by Jolly, 1980). ", "known_errors": "Our lab check was on bare and ended faces of Si, Ge, diamond and SiC, small organic molecules on Si and Ge, and bare III–V faces. r²SCAN missed 31 measured shifts between two lines of one element in one sample by 0.12 eV on average, or 25% of their mean size (HSE06 by 0.12 eV and PBEsol by 0.14 eV), and by 0.6 at most, and had the right sign in 24 of the 25 of 0.2 eV or more. It missed 6 distances between lines of unlike elements by 0.17 eV on average, or 0.06% (HSE06 by 0.16 eV and PBEsol by 0.24 eV), and by 0.3 at most. In a change of those from one species or surface to another it missed by 0.23 eV, or 25% of the changes' mean size. That met our own marks. It had no case like this one, with such a species on this sort of substrate, so these values' errors may be larger. The scale of Zn is set in a metallic crystal, and carries over to other materials less well. On such scales r²SCAN's binding energies of gases were off from measurements by -0.1 to +0.1 eV for Sn, -1.2 to -0.3 eV for Ti, -1.1 to -0.3 eV for Cr, +0.3 to +0.4 eV for Fe and +0.2 to +0.9 eV for Co (at most 0.3%), and no other element was tested. A distance between such a line and another element's has that error too, and shifts between like compounds should be surer. On the molecules by which we chose the PAW files, r²SCAN's shifts differed on average from those of all-electron PySCF, whose whole core relaxes, by 0.08 eV for Br (3%; 4 molecules; 0.01 eV in the final-state part alone), 0.14 eV for Zn (6%; 3 molecules; 0.29 eV in the final-state part alone) and 0.29 eV for S (6%; 6 molecules; 0.05 eV in the final-state part alone). In tests on a few insulators and semiconductors, a line moved by 0.03 eV on average and 0.16 at most with the holes twice as far apart, at the same coverage (21 holes, in PBEsol); by 0.03 eV on average and 0.10 at most with a thicker slab (9 holes, in PBEsol); by 0.01 eV on average and 0.08 at most with a finer k-mesh (15 holes, in PBEsol); by 0.03 eV on average and 0.13 at most with a cutoff of 600 eV and exact projectors (9 holes, in r²SCAN). Between our thin slabs of one compound, the distance of the substrate's own lines from each other varies by up to about 0.4 eV (0.7 in SrTiO₃). No shift of a surface species from a free molecule was checked against measurements, and such a one also has the error of the face's vacuum level. The lines are for this coverage, and include the field of the species in the other cells. In three PBEsol tests outside metals, a quarter of the coverage moved a line by 0.14 to 0.37 eV, or 14 to 27% of the species' change to the vacuum level. A line also depends on its structure: bonds 0.02 Å shorter moved one molecule's Hf 4f by 0.22 eV.", "substrate": {"about": "Its own lines are of a hole on one atom near the clean slab's middle, which is only 6 Å under its outermost atoms, moved by their initial-state shifts to the mean of that element's atoms there.", "binding_energy_eV": {"Zn 2p3/2": {"r²SCAN": 1026.57, "HSE06": 1026.63, "PBEsol": 1026.46}, "S 2p3/2": {"r²SCAN": 166.37, "HSE06": 166.36, "PBEsol": 166.47}}, "electronic_permittivity_in_the_slab's_middle_in_r²SCAN": 5.5, "change_of_the_vacuum_level_from_the_clean_face's_in_r²SCAN_eV": 0.25}, "lines": [{"line": "Br 3d5/2", "atom": "Br1", "which_is": "Br, bonded to Zn of the surface", "atoms_like_it_with_itself": 1, "bond_lengths_ang": {"surface Zn": [2.44]}, "hydrogen_bonds": ["accepted from S, 2.64 Å from the H", "accepted from S, 2.23 Å from the H"], "height_over_the_clean_face's_outermost_heavy_atom_ang": 0.0, "binding_energy_eV": {"r²SCAN": 73.27, "HSE06": 73.24, "PBEsol": 73.34}, "shifts": [{"from": "free HBr's Br bonded to H", "eV": {"r²SCAN": -4.09, "HSE06": -4.12, "PBEsol": -4.02}, "initial-state_part_in_r²SCAN_eV": -1.36, "final-state_part_in_r²SCAN_eV": -2.73}], "in_r²SCAN": {"bader_charge_without_and_with_the_hole_e": [-0.6, 0.07], "species'_gain_of_bader_electrons_with_the_hole": 0.33, "correction_for_the_hole's_images_already_included_eV": 2.65}}, {"line": "Zn 2p3/2", "atom": "Zn2", "which_is": "surface Zn bonded to 3 S, and to Br of the species", "atoms_like_it_with_itself": 1, "bond_lengths_ang": {"S": [2.32, 2.32, 2.35], "species Br": [2.44]}, "height_over_the_clean_face's_outermost_heavy_atom_ang": -2.0, "binding_energy_eV": {"r²SCAN": 1026.44, "HSE06": 1026.49, "PBEsol": 1026.35}, "shifts": [{"from": "the substrate's own line", "eV": {"r²SCAN": -0.14, "HSE06": -0.15, "PBEsol": -0.11}, "initial-state_part_in_r²SCAN_eV": -0.36, "final-state_part_in_r²SCAN_eV": 0.22}], "in_r²SCAN": {"bader_charge_without_and_with_the_hole_e": [0.95, 1.44], "correction_for_the_hole's_images_already_included_eV": 2.49}}, {"line": "S 2p3/2", "atom": "S3", "which_is": "surface S bonded to 2 H and Zn", "atoms_like_it_with_itself": 1, "bond_lengths_ang": {"H": [1.37, 1.39], "Zn": [2.4]}, "hydrogen_bonds": ["donated to S, 2.37 Å from the H", "donated to Br, 2.23 Å from the H"], "height_over_the_clean_face's_outermost_heavy_atom_ang": 0.0, "binding_energy_eV": {"r²SCAN": 168.38, "HSE06": 168.46, "PBEsol": 168.27}, "shifts": [{"from": "the substrate's own line", "eV": {"r²SCAN": 2.01, "HSE06": 2.1, "PBEsol": 1.8}, "initial-state_part_in_r²SCAN_eV": 1.13, "final-state_part_in_r²SCAN_eV": 0.88}], "in_r²SCAN": {"bader_charge_without_and_with_the_hole_e": [-0.23, -0.22], "correction_for_the_hole's_images_already_included_eV": 2.71}}, {"line": "S 2p3/2", "atom": "S4", "which_is": "surface S bonded to 2 H", "atoms_like_it_with_itself": 1, "bond_lengths_ang": {"H": [1.35, 1.35]}, "hydrogen_bonds": ["accepted from S, 2.37 Å from the H", "donated to S, 2.58 Å from the H"], "height_over_the_clean_face's_outermost_heavy_atom_ang": 2.2, "binding_energy_eV": {"r²SCAN": 168.27, "HSE06": 168.29, "PBEsol": 168.19}, "shifts": [{"from": "the substrate's own line", "eV": {"r²SCAN": 1.9, "HSE06": 1.93, "PBEsol": 1.71}, "initial-state_part_in_r²SCAN_eV": 0.37, "final-state_part_in_r²SCAN_eV": 1.53}], "in_r²SCAN": {"bader_charge_without_and_with_the_hole_e": [-0.05, -0.05], "correction_for_the_hole's_images_already_included_eV": 2.96}}], "agreement_of_the_functionals": {"shifts_whose_sign_they_agree_on": 4, "shifts_whose_sign_they_disagree_on": 0, "their_mean_span": "0.17 eV, or 8% of the shifts' mean size"}, "clean_face's_top_atoms'_binding_energies_in_r²SCAN_eV": ["S bonded to 2 H and Zn, 0.1 Å deep: 168.48", "Zn bonded to 4 S, 2.0 Å deep: 1026.65", "S bonded to H and Zn, 0.0 Å deep: 166.49", "S bonded to H and 3 Zn, 2.2 Å deep: 167.68", "S bonded to 3 Zn, 1.9 Å deep: 166.10", "S bonded to 4 Zn, 3.8 Å deep: 166.49", "Zn bonded to 4 S, 3.9 Å deep: 1026.50"], "structure": {"about": "In Å, with z along the outward normal. The atoms with lines are numbered, and the rest of the species and the slab's nearest atoms follow.", "cell_ang": [[11.391, 0.0, 0.0], [0.0, 10.739, 0.0], [0.0, 0.0, 22.0]], "atoms": ["Br1 0.00 0.00 0.00", "Zn2 0.22 -1.44 -1.95", "S3 -3.59 -0.16 -0.01", "S4 -2.11 -2.67 2.24", "H -1.17 -2.37 1.32", "H -2.49 -3.79 1.59", "H -3.35 -1.24 0.81", "H -2.23 0.09 0.00", "S -1.66 -2.80 -1.93", "S 2.09 -2.80 -1.84", "S 0.25 -0.05 -3.86", "Zn -3.42 -1.40 -2.06", "H -1.43 1.92 -1.11", "H 4.90 -0.57 0.51", "H -0.49 -4.34 -0.72", "H 4.77 1.02 -0.64", "H -3.09 -4.35 -0.67", "Zn 3.80 -1.35 -2.05"]}, "run_times": ["the ground state of a slab in VASP, in PBEsol and then r²SCAN, with its answer to a field (80 atoms): 740 s on 16 vCPUs (Intel Xeon).", "the ground state of a slab in VASP, in PBEsol and then r²SCAN and then HSE06 (80 atoms): 986 s on 16 vCPUs (Intel Xeon).", "a core hole of a slab in VASP, in PBEsol and then r²SCAN, 4 runs (80 atoms): 324 to 443 s each on 16 vCPUs (AMD EPYC, Intel Xeon).", "a core hole of a slab in VASP, in PBEsol and then r²SCAN and then HSE06, 4 runs (80 atoms): 771 to 995 s each on 16 vCPUs (AMD EPYC, Intel Xeon)."]}